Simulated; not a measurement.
{"material": "amorphous Ga₇₉Si₂₁ oxide", "nominal_atomic_percent": {"Ga": 30.33, "O": 61.61, "Si": 8.06}, "how_its_cells_were_made": "The learned potential PET-MAD-S 1.6 cooled 6 melts of about 99 atoms (starting temperature 3600 to 4000 K) at 79 to 89 K/ps, with its pressure corrected to DFT's, to 45% of their starting temperature, and then to 300 K in a few ps. VASP, in r²SCAN+rVV10 without spin, then relaxed each glass's atoms and volume at 0 K. Springs kept the hot anions from pairing. So fast a quench leaves more disorder than a real glass has, and the composition may really crystallise or unmix.", "cell": "Number 2 of 6. One cell's values scatter about the glass's.", "atoms_in_the_cell": {"Ga": 30, "O": 61, "Si": 8}, "structure": {"method": "A learned potential's quench, last relaxed in r²SCAN+rVV10 by our DFT code.", "cubic_cell_side_angstrom": 10.738, "positions_angstrom": {"Ga": [[10.38, 9.56, 4.07], [0.89, 1.69, 3.17], [0.78, 3.12, 6.05], [2.84, 0.64, 5.73], [3.15, 7.25, 8.25], [6.71, 7.55, 9.37], [8.89, 8.58, 1.02], [6.0, 7.05, 1.24], [3.51, 1.07, 1.22], [1.04, 6.57, 1.54], [8.3, 8.89, 6.79], [1.43, 4.74, 9.1], [5.52, 3.66, 1.75], [2.6, 2.16, 8.85], [4.89, 9.39, 4.72], [9.77, 6.54, 4.73], [6.71, 10.54, 8.68], [6.23, 1.08, 6.09], [7.62, 5.28, 2.97], [2.11, 8.03, 5.19], [4.22, 9.93, 10.01], [1.73, 9.94, 7.89], [10.36, 2.67, 10.52], [2.22, 3.92, 1.15], [5.34, 4.28, 4.92], [4.5, 5.07, 9.71], [7.47, 4.49, 10.32], [9.78, 5.95, 10.28], [5.52, 3.09, 7.98], [9.49, 0.73, 2.0]], "O": [[10.07, 7.15, 0.92], [1.48, 3.5, 7.71], [7.7, 0.72, 1.86], [1.69, 1.76, 4.89], [0.37, 10.27, 8.97], [7.63, 1.66, 5.15], [9.93, 8.25, 7.35], [5.3, 6.69, 10.26], [9.98, 2.23, 6.33], [3.93, 3.41, 8.82], [2.92, 8.95, 8.94], [9.3, 4.15, 10.39], [3.27, 9.14, 3.76], [0.36, 7.9, 4.4], [0.14, 6.11, 8.78], [9.34, 5.46, 3.38], [1.9, 8.1, 1.71], [4.6, 6.3, 7.68], [6.07, 0.36, 10.47], [1.91, 5.22, 2.54], [2.82, 5.87, 9.43], [6.78, 5.26, 1.23], [0.93, 5.18, 0.31], [6.45, 9.48, 3.85], [6.09, 5.83, 5.53], [6.38, 3.98, 3.39], [10.2, 5.83, 6.32], [3.77, 9.9, 1.22], [8.43, 9.83, 8.87], [1.64, 7.31, 7.07], [6.12, 1.39, 7.97], [1.48, 3.02, 10.18], [8.34, 7.87, 5.08], [6.84, 2.88, 0.52], [7.2, 8.28, 0.44], [5.15, 1.69, 1.83], [5.37, 2.96, 6.16], [10.56, 2.12, 1.47], [1.98, 9.7, 6.03], [9.4, 1.46, 9.58], [2.84, 6.48, 4.68], [6.21, 4.42, 9.01], [4.6, 0.37, 5.34], [6.97, 7.49, 7.46], [8.08, 6.25, 9.69], [3.31, 0.87, 10.13], [2.38, 2.24, 2.08], [4.06, 4.24, 0.75], [9.78, 1.75, 3.75], [8.88, 9.01, 2.87], [7.04, 7.08, 2.95], [1.16, 4.37, 4.81], [4.49, 7.49, 2.11], [0.41, 10.6, 2.79], [2.56, 0.87, 7.56], [4.73, 8.15, 6.0], [5.55, 9.11, 9.05], [3.76, 4.13, 4.03], [9.5, 10.44, 5.41], [6.94, 10.12, 6.75], [9.66, 10.14, 0.44]], "Si": [[7.59, 8.39, 3.72], [6.55, 1.31, 0.93], [0.04, 6.91, 7.35], [9.68, 10.61, 9.58], [2.44, 5.05, 4.12], [5.64, 6.94, 6.6], [9.19, 1.36, 5.23], [3.35, 8.59, 2.19]]}}, "density": {"method": "The volume that VASP's r²SCAN+rVV10 gave after the learned potential's quench.", "known_error": "It was 4% from the measured density (root mean square) in 45 oxide glasses and dense films.", "g_per_cm3": 4.42}, "thermal_conductivity": {"method": "Calculated by the harmonic theory of Allen and Feldman, in r²SCAN+rVV10 without spin, by our plane-wave PAW DFT code. That relaxed the cell's atoms again at its volume, to 0.003 eV/Å, and found its force constants by perturbation theory, at 500 eV and Γ. They were interpolated to 4×4×4 wavevectors, with the long-ranged forces of the Born charges. A mode's diffusivity sums its couplings to the others by the heat flux, and we gave that sum's delta function a Gaussian's standard deviation of 1.2 meV, which is four spacings of the lower half of the modes. The modes have Bose–Einstein statistics, and the structure is frozen at every temperature. Anharmonicity, the long free paths of sound waves, any electrons' heat and a film's interfaces are left out.", "known_error": "It usually reads low, and it failed its check on films. For about 55 bulk oxide glasses at room temperature, it gave a median 0.8 of the measured value, and 0.65 to 1.1 for eight in ten. About a quarter of those were measured as diffusivities, which we multiplied by our own heat capacities. For 19 oxide and nitride films the median was 0.8 too, but that range was 0.5 to 1.6, and it predicted the changes between one laboratory's films no better than assuming none. In–Zn and In–Ga–Zn oxides read 0.45 to 0.75, and no oxide of Hf or Zr could be checked. Other temperatures are nearly unchecked, and the cold values can be much lower still, as Si₃N₄'s was at 100 K.", "at_300_k_w_per_m_k": 0.765, "along_x_y_and_z_at_300_k_w_per_m_k": [0.759, 0.766, 0.771], "by_temperature_w_per_m_k": {"100 K": 0.44, "150 K": 0.577, "200 K": 0.664, "250 K": 0.723, "300 K": 0.765, "400 K": 0.819, "500 K": 0.85, "600 K": 0.869}}, "dielectric_response": {"method": "Perturbation theory in r²SCAN+rVV10 by our DFT code, on a shifted 2×2×2 mesh, with the ions' part from the harmonic modes at Γ. One soft mode can dominate that part in a cell.", "known_error": "These weren't themselves checked against measurements. In 356 oxide cells both constants were a median 2% above those of a method in VASP, whose static constant erred by about 25% against measured oxides. That one was 1.6 to 1.8 times too high for five of nine films with much La or Zr, and only 0.4 to 0.6 of the four highest measured constants, those of Nb₂O₅, SrTa₂O₆, LaLuO₃ and a bismuth borate.", "electronic_dielectric_constant": 3.12, "static_dielectric_constant": 9.52, "mean_born_charges_e": {"Ga": 2.92, "O": -1.86, "Si": 3.24}}, "run_times": ["r²SCAN+rVV10 relaxation, perturbation theory with a field and Allen–Feldman sums in our DFT code (99 atoms): 666 s on 16 vCPUs (AMD EPYC)."]}